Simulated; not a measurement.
{"formula": "HfRh4Al3", "space_group": "R-3m", "property": "surface energy and work function", "of": {"face": "(0 0 0 1)", "terminations": ["half a plane of Rh, with Al at 0.84 Å, Rh at 1.68 Å, Al at 2.56 Å, Rh at 3.40 Å and Hf at 4.38 Å beneath it as cut", "half a plane of Rh, with Al at 0.88 Å, Rh at 1.71 Å and Hf at 2.70 Å beneath it as cut"]}, "method": {"name": "r²SCAN on a slab", "program": "dft", "known_error": "In our r²SCAN tests, work functions were 0.2 eV too low on average and up to 0.7 (37 faces of 16 crystals), and five elements' mean surface energies within 21% of measurement; compounds' are untested."}, "notes": ["The surface stress is rough: in our test on one face of a metal, it went from 0.8 to 1.9 N/m with the mesh and the thickness.", "The cut leaves half of one plane on each side, and a face that ends in a whole plane can have very different values.", "The cut breaks 34.1 Rh–Al (2.55 to 2.64 Å), 18.6 Al–Al (3.03 Å), 18.6 Rh–Rh (3.01 to 3.03 Å) and 3.1 Hf–Rh (2.70 Å) bonds per nm², for the two new faces together.", "The slab's two sides differ, so its energy and stress are their means, and any pair of numbers is in the order of the terminations.", "The slab is bare and stoichiometric. A learned potential (PET-OMat) chose its cut and starting positions, from which r²SCAN relaxed it, with its middle held. A reconstruction may have been missed, and no other thickness was tried.", "The values leave out spin–orbit coupling."], "structure": {"cell": {"a": 4.319, "c": 21.245}, "sites": [["Hf", "3a", 0, 0, 0], ["Rh", "6c", 0, 0, 0.1271], ["Rh", "6c", 0, 0, 0.3798], ["Al", "3b", 0, 0, 0.5], ["Al", "6c", 0, 0, 0.2475]], "relaxed_in": "r²SCAN", "starting_structure": "a calculated one from the Alexandria database", "slab": {"atoms": 32, "thickness_A": 14.2, "surface_cell": {"a": 4.32, "b": 7.48, "gamma": 90.0}}}, "values": {"mean_surface_energy_J_per_m2": 2.05, "work_function_eV": [4.86, 4.7], "mean_tensile_surface_stress_averaged_over_directions_N_per_m": 1.4, "outer_atoms_move_out_from_slab_middle_A": [{"Rh": -0.28}, {"Rh": -0.3}]}, "ground_state": {"method": "r²SCAN", "program": "dft", "energy_above_hull_meV_per_atom": 35, "magnetic_order": "none"}, "notes_on_the_results": {"notes": ["Another cut of this face gives 2.1 J/m², as the mean of its two sides.", "Another cut of this face gives 2.27 J/m²."]}, "run_times": {"this_property": ["The learned potential PET-OMat, first guess at the structure, which DFT may not use (8 atoms): 10 s on 4 vCPUs (AMD EPYC).", "The learned potential PET-OMat, screening and relaxations of candidate slabs, 3 runs (at most 112 atoms): from 28 s (1 face) to 3.2 min (15 faces) on 16 vCPUs (AMD EPYC), summing to 4.5 min.", "r²SCAN relaxation in a fixed cell, 6 runs (cell with vacuum, 5 steps): from 9 s (16 atoms, 81 k-points) to 3.5 min (48 atoms, 25 k-points) on 16 vCPUs, summing to 6.8 min.", "r²SCAN single point, 9 runs: from 24 s (8 atoms, 1,984 k-points) to 1.9 min (16 atoms, 1,040 k-points) on 16 vCPUs, summing to 10 min.", "r²SCAN single point, 2 runs: 76 s (16 atoms, 169 k-points, cell with vacuum) and 93 s (8 atoms, 1,690 k-points) on 4 vCPUs (Intel Xeon).", "Together these used 5.9 vCPU-hours.", "These runs were for 6 cuts of its faces together."]}}